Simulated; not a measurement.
{"formula": "Sc2Te3", "space_group": "C2/m", "property": "electric field gradients and quadrupole couplings", "method": {"name": "r²SCAN+rVV10", "program": "dft", "known_error": "In our tests on 74 crystals, 83 quadrupole couplings of various elements lay typically 10% from the measured ones, and within 25% four times in five, though small ones can be far off."}, "notes": ["The gradients are for atoms at rest. Vzz is the tensor's principal value of largest size. A coupling is the size of eQVzz/h, for the isotope's tabulated quadrupole moment Q (Stone, IAEA, INDC(NDS)-0833, 2021). A site's number counts its element's sites in the structure's order.", "Spin–orbit coupling is left out, which can move the gradients at and beside Te. In our tests it moved some heavy elements' by next to nothing, and Bi's in Bi₂Se₃ by over half.", "The remaining notes are on the crystal's structure and ground state.", "With spin–orbit coupling a gap in r²SCAN+rVV10 is usually too narrow, so it needn't be nearer the real one than the gap without."], "caution": "The crystal's structure or ground state is in some doubt; see the notes after the results.", "structure": {"cell": {"a": 7.126, "b": 12.337, "c": 7.16, "beta": 109.52}, "sites": [["Sc", "2a", 0, 0, 0], ["Sc", "2d", 0, 0.5, 0.5], ["Sc", "4g", 0, 0.3355, 0], ["Te", "4i", 0.2483, 0, 0.7453], ["Te", "8j", 0.2491, 0.3336, 0.7496]], "relaxed_in": "r²SCAN+rVV10", "starting_structure": "a calculated one from the Alexandria database"}, "values": {"sites": {"Sc1": {"Vzz_1e21_V_per_m2": 2.13, "asymmetry": 0.04, "Vzz_axis": "towards a neighbouring Te", "isotope": "45Sc", "quadrupole_coupling_size_MHz": 11.4, "highest_NQR_line_MHz": 2.43}, "Sc2": {"Vzz_1e21_V_per_m2": 0.6, "asymmetry": 0.14, "Vzz_axis": "at 58° to its shortest bond (to Te)", "isotope": "45Sc", "quadrupole_coupling_size_MHz": 3.22, "highest_NQR_line_MHz": 0.688}, "Sc3": {"Vzz_1e21_V_per_m2": -1.09, "asymmetry": 0.58, "Vzz_axis": "towards a neighbouring Te", "isotope": "45Sc", "quadrupole_coupling_size_MHz": 5.77, "highest_NQR_line_MHz": 1.19}, "Te1": {"Vzz_1e21_V_per_m2": 4.72, "asymmetry": 0.45}, "Te2": {"Vzz_1e21_V_per_m2": 4.84, "asymmetry": 0.2}}}, "ground_state": {"method": "r²SCAN+rVV10", "program": "dft", "energy_above_hull_meV_per_atom": 0, "magnetic_order": "none"}, "notes_on_the_results": {"notes": ["The remaining notes are on the crystal's structure and ground state.", "In r²SCAN+rVV10, a gap as narrow as this crystal's is often half the real one, or less."]}, "run_times": {"this_property": ["r²SCAN+rVV10 single point with electric field gradients (10 atoms, 135 k-points): 10 s on 16 vCPUs (AMD EPYC)."]}}